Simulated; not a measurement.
{"material": "amorphous SiO₂/largely crystalline HfO₂ with an oxide layer of 50% Be and 50% Zr", "family": "dipole layers between amorphous silica and largely crystalline hafnia", "design": {"dopant": "Zr", "codopant": "Be", "share": 50}, "added_cations_1e14_per_cm2": {"Be": 3.63, "Zr": 3.63}, "method": "Learned potentials made this structure. NEP89 quenched the two films, and PET-MAD relaxed them, and then, with every mass set to 25 u, melted the middle of the stack at 5000 K, held it at 3200 K for 4.5 ps, cooled it to 1400 K in 9 ps and then to 100 K, and relaxed it. r²SCAN at 500 eV (PAW, Γ point, dipole correction) then relaxed it for up to 12 steps, towards 0.12 eV/Å. Atoms tagged 0 stayed where the potentials put them, and those tagged 2 moved as one body. The undoped stacks' and crystalline oxides' values were calculated beforehand in the DFT code, with the same PAW files. A threshold shift is the vacuum step of a blank, which is the same stack with a layer of HfO₂, less this stack's.", "check_against_measurements": "This method missed its check: for six elements, differences between mean shifts were 0.32 V off, where 0.25 was allowed and predicting no change gives 0.44. That supports a large change's direction, and not its size. The other quantities are unchecked. No measured shift was compared for Be. No measured shift was compared for Zr.", "limits": "There is no silicon channel, gate metal or fixed charge, and the layer was put at the interface by hand. The potentials have no explicit long-range electrostatics. PET-MAD's energies favour large dipoles more than r²SCAN's do, so it probably exaggerates differences between layers. The slab's free faces can set its gap. The melt's height is fixed by an assumed volume for each oxide, which the added thickness mostly repeats.", "note": "This is one small glass. Its step scatters from glass to glass by 0.6 to 1.2 V, depending on the layer, so only the mean of many is a prediction. A state's shares are as the DFT code divides it among the atoms, and another division would give other shares.", "zero_of_the_shifts": "The blank only adds HfO₂ to HfO₂, which should shift nothing, yet its vacuum step lies 0.26 ± 0.05 V from that of the stack with no layer, for an unknown cause. So the zero of these shifts is unsure by about that much, and those from the blank were mostly more negative than the measured ones.", "threshold_shift_of_all_cells_V": {"mean": 0.034, "standard_error": 0.067, "cells": 128, "mean_from_the_stack_with_no_layer": 0.299}, "r2SCAN": {"vacuum_step_hafnia_less_silica_eV": -0.874, "slab_gap_eV": 4.274, "highest_filled_state_shares": {"O": 0.96, "Si": 0.0, "Hf": 0.04, "Be": 0.0, "Zr": 0.0}, "lowest_empty_state_shares": {"O": 0.41, "Si": 0.0, "Hf": 0.56, "Be": 0.0, "Zr": 0.03}, "threshold_shift_V": -0.514, "largest_force_left_eV_per_angstrom": 0.058, "dopants": {"Be": {"effective_coordination_number": 3.01, "oxygen_bond_angstrom": 1.547, "share_of_its_oxygens_on_Si": 0.33, "share_of_its_oxygens_on_Hf": 0.58}, "Zr": {"effective_coordination_number": 5.08, "oxygen_bond_angstrom": 2.059, "share_of_its_oxygens_on_Si": 0.4, "share_of_its_oxygens_on_Hf": 0.7}}, "Si_O_Si_bridges": 41, "oxygens_on_one_Si": 14, "O_O_bonds": 0}, "structure_from_the_learned_potentials": {"cell_angstrom": [10.5, 10.5, 28.0], "elements": "O O O Si O O Si Si O O O O O O Si O O Si Si O O O Si O O Si Si Si Si O O O Si Si O O O O O O O O O Si O Si O O O O O O Si Si Si O Si O Si O Si O O Si O Si Si O O O O O O O Hf O O O Hf O O O Hf O O O O Hf Hf Hf O Hf Hf Hf O Hf Hf O Hf O Hf Hf O O O Hf Hf O O O O O Hf O O O Hf O O O Hf Hf O Hf O Hf Hf O O O O O O O O O Hf O O O O O O O O O Be O Zr Zr O O O O O O O Be O Zr Be Zr O Be", "tags": "00101011101100111000011000001111010101111000110011001100011111110000110021212221121112122211212111211121221221111212221222212111111222112222121211111111111111111111", "positions_angstrom": [[1.993, 1.491, 8.695], [4.124, 2.274, 7.298], [1.997, 8.238, 12.091], [9.264, 4.665, 5.774], [8.731, 8.976, 10.031], [5.684, 2.677, 5.267], [4.678, 10.228, 9.365], [2.592, 5.155, 10.102], [8.158, 0.974, 9.914], [8.797, 4.752, 7.329], [7.085, 8.633, 12.295], [1.291, 5.667, 9.259], [2.145, 7.383, 7.759], [10.11, 0.345, 8.451], [5.556, 5.41, 9.864], [9.91, 7.458, 12.178], [3.036, 3.592, 9.668], [0.971, 0.713, 7.688], [4.201, 2.12, 5.693], [4.209, 0.537, 5.331], [8.827, 8.846, 5.784], [5.388, 4.063, 10.766], [8.716, 10.253, 9.042], [0.707, 1.694, 6.405], [6.186, 9.282, 5.763], [2.077, 8.446, 6.526], [9.853, 7.606, 6.094], [4.667, 9.713, 6.151], [5.152, 2.484, 11.0], [4.569, 8.202, 11.937], [6.63, 2.113, 11.569], [6.568, 4.84, 8.682], [0.854, 7.152, 8.723], [8.114, 2.187, 10.919], [7.365, 2.613, 7.398], [4.013, 5.9, 9.622], [4.688, 10.034, 7.74], [3.333, 9.628, 10.083], [9.084, 6.319, 10.016], [0.569, 8.119, 9.945], [3.368, 10.41, 12.581], [10.065, 7.369, 7.72], [2.804, 2.816, 5.12], [7.881, 3.848, 8.316], [4.79, 1.337, 9.876], [5.74, 1.484, 18.091], [1.689, 9.894, 7.13], [1.978, 3.761, 7.397], [1.823, 1.843, 13.677], [6.271, 6.704, 10.573], [3.549, 8.567, 5.85], [7.71, 10.076, 7.787], [3.239, 9.079, 11.629], [3.254, 1.361, 13.216], [2.926, 2.761, 8.266], [8.186, 3.61, 5.101], [1.425, 3.113, 6.011], [5.898, 9.352, 10.01], [7.863, 9.308, 13.547], [9.066, 10.244, 13.105], [6.0, 8.199, 11.179], [9.137, 2.232, 12.144], [4.071, 2.505, 12.276], [9.611, 7.721, 10.611], [9.304, 6.249, 5.358], [7.235, 2.443, 5.776], [7.643, 9.903, 6.176], [7.726, 0.898, 5.485], [8.445, 3.528, 9.858], [2.121, 5.379, 11.639], [0.268, 4.088, 5.441], [0.856, 7.983, 5.542], [8.386, 4.804, 22.846], [9.645, 8.267, 19.307], [1.842, 3.051, 22.47], [8.15, 2.885, 16.711], [8.384, 1.304, 22.842], [0.37, 10.052, 21.085], [9.756, 8.301, 21.372], [3.416, 9.967, 16.631], [5.135, 8.308, 15.105], [0.368, 3.053, 21.083], [3.213, 9.933, 18.58], [9.762, 4.643, 19.247], [0.359, 3.38, 17.187], [3.093, 10.059, 20.887], [4.327, 5.133, 19.033], [1.842, 10.052, 22.473], [1.842, 6.55, 22.466], [7.093, 6.551, 22.474], [4.196, 8.238, 19.213], [1.335, 2.67, 18.901], [4.508, 8.304, 21.369], [10.313, 9.96, 18.474], [3.136, 8.304, 22.839], [8.683, 6.546, 18.672], [3.713, 4.156, 17.359], [10.344, 6.25, 17.411], [7.089, 3.051, 22.471], [8.235, 8.149, 14.65], [8.503, 2.943, 18.638], [0.987, 7.53, 16.296], [0.694, 1.302, 22.899], [8.659, 0.133, 17.702], [3.137, 4.801, 22.837], [9.756, 1.302, 21.371], [7.963, 9.354, 16.445], [5.945, 8.305, 22.899], [5.618, 3.05, 21.081], [7.635, 7.704, 17.446], [5.374, 2.842, 17.201], [9.748, 2.092, 14.523], [4.074, 6.707, 15.044], [3.095, 6.553, 20.883], [5.083, 5.062, 15.942], [5.621, 6.553, 21.084], [4.504, 1.301, 21.371], [0.695, 4.804, 22.896], [1.72, 8.339, 18.255], [8.344, 10.052, 20.888], [7.092, 10.052, 22.471], [9.754, 4.802, 21.372], [8.387, 8.302, 22.844], [4.685, 3.754, 14.197], [0.696, 8.299, 22.897], [0.961, 3.056, 15.09], [2.928, 6.669, 18.864], [6.948, 1.847, 19.051], [6.646, 3.475, 14.37], [9.964, 1.614, 19.256], [7.464, 4.927, 18.259], [8.343, 6.552, 20.888], [0.371, 6.551, 21.077], [5.944, 4.802, 22.896], [8.4, 4.81, 12.146], [1.544, 0.546, 18.703], [4.507, 4.802, 21.367], [5.942, 1.301, 22.897], [3.09, 3.047, 20.884], [3.135, 1.303, 22.847], [2.931, 3.81, 15.34], [8.34, 3.055, 20.887], [8.262, 5.426, 15.112], [5.623, 10.053, 21.078], [4.313, 1.453, 14.465], [1.809, 4.791, 18.675], [8.924, 6.782, 14.752], [2.278, 7.412, 14.606], [8.715, 3.844, 13.738], [1.108, 6.678, 12.942], [2.958, 6.331, 16.834], [4.395, 5.52, 13.486], [10.197, 9.061, 16.587], [6.981, 10.192, 14.662], [6.076, 0.201, 17.065], [2.838, 2.475, 17.736], [4.53, 0.973, 19.079], [0.35, 4.872, 17.997], [10.432, 6.909, 14.733], [4.949, 10.249, 15.439], [9.46, 1.174, 13.297], [7.013, 4.404, 16.357], [0.256, 4.474, 13.988], [8.703, 5.085, 10.727]]}, "structure_after_r2SCAN": {"cell_angstrom": [10.5, 10.5, 28.0], "elements": "O O O Si O O Si Si O O O O O O Si O O Si Si O O O Si O O Si Si Si Si O O O Si Si O O O O O O O O O Si O Si O O O O O O Si Si Si O Si O Si O Si O O Si O Si Si O O O O O O O Hf O O O Hf O O O Hf O O O O Hf Hf Hf O Hf Hf Hf O Hf Hf O Hf O Hf Hf O O O Hf Hf O O O O O Hf O O O Hf O O O Hf Hf O Hf O Hf Hf O O O O O O O O O Hf O O O O O O O O O Be O Zr Zr O O O O O O O Be O Zr Be Zr O Be", "tags": "00101011101100111000011000001111010101111000110011001100011111110000110021212221121112122211212111211121221221111212221222212111111222112222121211111111111111111111", "positions_angstrom": [[1.993, 1.491, 8.695], [4.124, 2.274, 7.298], [2.076, 8.379, 12.108], [9.264, 4.665, 5.774], [8.783, 8.971, 10.022], [5.684, 2.677, 5.267], [4.782, 10.213, 9.36], [2.673, 5.175, 10.05], [8.149, 0.969, 9.896], [8.797, 4.752, 7.329], [7.216, 8.575, 12.264], [1.331, 5.67, 9.26], [2.145, 7.383, 7.759], [10.11, 0.345, 8.451], [5.618, 5.402, 9.816], [10.012, 7.455, 12.177], [3.07, 3.598, 9.651], [0.971, 0.713, 7.688], [4.201, 2.12, 5.693], [4.209, 0.537, 5.331], [8.827, 8.846, 5.784], [5.462, 4.032, 10.679], [8.723, 10.247, 9.038], [0.707, 1.694, 6.405], [6.186, 9.282, 5.763], [2.077, 8.446, 6.526], [9.853, 7.606, 6.094], [4.667, 9.713, 6.151], [5.289, 2.461, 10.944], [4.667, 8.04, 11.858], [6.751, 2.156, 11.589], [6.594, 4.849, 8.618], [0.854, 7.152, 8.723], [8.218, 2.187, 10.897], [7.365, 2.613, 7.398], [4.089, 5.898, 9.542], [4.688, 10.034, 7.74], [3.449, 9.674, 10.135], [9.18, 6.338, 9.999], [0.633, 8.139, 9.941], [3.826, 10.283, 12.676], [10.065, 7.369, 7.72], [2.804, 2.816, 5.12], [7.881, 3.848, 8.316], [4.954, 1.318, 9.823], [6.266, 1.393, 17.938], [1.689, 9.894, 7.13], [1.978, 3.761, 7.397], [2.163, 1.626, 13.726], [6.393, 6.651, 10.528], [3.549, 8.567, 5.85], [7.71, 10.076, 7.787], [3.416, 9.056, 11.651], [3.605, 1.264, 13.224], [2.926, 2.761, 8.266], [8.186, 3.61, 5.101], [1.425, 3.113, 6.011], [5.988, 9.304, 9.992], [8.176, 9.221, 13.423], [9.349, 10.158, 12.9], [6.123, 8.136, 11.149], [9.312, 2.174, 12.053], [4.227, 2.433, 12.209], [9.685, 7.737, 10.623], [9.304, 6.249, 5.358], [7.235, 2.443, 5.776], [7.643, 9.903, 6.176], [7.726, 0.898, 5.485], [8.49, 3.531, 9.833], [2.295, 5.441, 11.599], [0.268, 4.088, 5.441], [0.856, 7.983, 5.542], [8.982, 4.674, 22.701], [10.218, 8.143, 19.167], [2.437, 2.921, 22.325], [8.647, 2.848, 16.534], [8.979, 1.174, 22.696], [0.966, 9.922, 20.94], [10.352, 8.171, 21.226], [3.904, 9.878, 16.508], [5.516, 8.209, 14.903], [0.964, 2.923, 20.938], [3.762, 9.826, 18.461], [10.344, 4.524, 19.121], [0.818, 3.231, 17.106], [3.689, 9.929, 20.742], [4.889, 5.055, 18.829], [2.438, 9.922, 22.327], [2.438, 6.42, 22.321], [7.689, 6.422, 22.329], [4.772, 8.125, 19.065], [1.889, 2.528, 18.803], [5.104, 8.174, 21.223], [10.85, 9.862, 18.353], [3.732, 8.174, 22.693], [9.239, 6.446, 18.534], [4.149, 4.05, 17.216], [10.895, 6.122, 17.295], [7.685, 2.921, 22.326], [8.583, 8.101, 14.548], [9.085, 2.84, 18.45], [1.479, 7.439, 16.189], [1.289, 1.173, 22.753], [9.205, 0.082, 17.565], [3.732, 4.671, 22.691], [10.352, 1.172, 21.226], [8.416, 9.323, 16.356], [6.541, 8.176, 22.753], [6.214, 2.921, 20.935], [8.191, 7.638, 17.334], [5.861, 2.753, 17.069], [10.128, 1.986, 14.367], [4.478, 6.586, 14.836], [3.691, 6.424, 20.737], [5.492, 4.961, 15.784], [6.217, 6.424, 20.939], [5.099, 1.171, 21.226], [1.291, 4.675, 22.751], [2.268, 8.241, 18.14], [8.94, 9.922, 20.742], [7.687, 9.922, 22.325], [10.35, 4.672, 21.226], [8.982, 8.172, 22.699], [5.119, 3.638, 14.114], [1.291, 8.169, 22.752], [1.328, 2.953, 15.021], [3.503, 6.588, 18.718], [7.505, 1.767, 18.852], [7.074, 3.38, 14.316], [10.526, 1.488, 19.125], [8.018, 4.813, 18.173], [8.939, 6.422, 20.743], [0.966, 6.421, 20.931], [6.54, 4.672, 22.75], [8.704, 4.764, 12.132], [2.094, 0.42, 18.62], [5.103, 4.672, 21.221], [6.538, 1.171, 22.752], [3.685, 2.918, 20.738], [3.731, 1.174, 22.701], [3.312, 3.726, 15.22], [8.936, 2.926, 20.741], [8.617, 5.388, 15.057], [6.218, 9.923, 20.933], [4.745, 1.426, 14.389], [2.376, 4.646, 18.499], [9.264, 6.737, 14.706], [2.661, 7.254, 14.443], [9.082, 3.765, 13.7], [1.296, 6.717, 12.88], [3.441, 6.273, 16.68], [4.83, 5.366, 13.318], [10.743, 9.002, 16.47], [7.388, 10.16, 14.557], [6.566, 0.088, 16.922], [3.348, 2.326, 17.59], [5.086, 0.865, 18.952], [0.893, 4.742, 17.884], [10.774, 6.888, 14.695], [5.389, 10.146, 15.267], [9.731, 1.091, 13.153], [7.422, 4.328, 16.307], [0.606, 4.401, 13.973], [8.856, 5.083, 10.708]]}, "run_times": ["melt and quench of 2 cells with the learned potential PET-MAD, 64 runs (164 atoms): 2,131 to 5,766 s each on 4 vCPUs (AMD EPYC, Intel Xeon).", "r²SCAN relaxation, 128 runs (164 atoms): 101 to 643 s each on 16 vCPUs (AMD EPYC, Intel Xeon).", "HSE06 single point, 4 runs (164 atoms): 531 to 794 s each on 16 vCPUs (AMD EPYC, Intel Xeon)."]}